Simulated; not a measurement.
{"formula": "NiCuSb4", "space_group": "P2_1/c", "property": "orbital make-up of the electronic states", "method": {"name": "r²SCAN, with Löwdin's projections of the states", "program": "our DFT code", "known_error": "In our tests on 61 crystals, our DFT code and VASP agreed within 0.05 eV on a centre and 1 point on a share nine times in ten, but another choice of orbitals often changes a share by 10 to 60% of itself, and typically moves a centre by 0.1 eV, or by 0.3 for an early metal's d and 0.7 for a metal's p."}, "notes": ["Our DFT code projects the states on free atoms' orbitals, made orthogonal by Löwdin's method, and our own script averages over energy, so counts and shares are approximate.", "A shell's centre is the mean energy of the middle 80% of its filled states, over all its element's atoms, and its marks are the means around their 10% and 90% points. Its count includes its share of the bonds, so a formally empty shell has one too.", "Energies are from the Fermi level, and states are counted down to −12 eV, or −17 for Sb 5s and Sb 5p. A shell may have gaps between its marks, so its centre is a mean and needn't be a level. Weight in a distant band can pull a mark far out, and the centre too.", "Densities of states are of both spins, and are converged to about 5%, except beside narrow peaks and in dips. Those at the Fermi level are averaged over about 0.1 eV, so beside a steep edge they take in its tail.", "The rest of the states lies in shells that aren't named, such as most elements' outer s, or in no orbital, as between the atoms. Most metals' empty p shells aren't projected on, so their neighbours' counts and shares take in part of that weight.", "These states are calculated without spin–orbit coupling, which would split Sb 5p."], "values": {"filled_shells": {"Ni 3d": {"electrons_per_atom": 8.9, "centre_eV": -2.39, "lower_mark_eV": -3.6, "upper_mark_eV": -1.5}, "Cu 3d": {"electrons_per_atom": 9.7, "centre_eV": -3.73, "lower_mark_eV": -4.5, "upper_mark_eV": -2.9}, "Sb 5s": {"electrons_per_atom": 1.8, "centre_eV": -9.3, "lower_mark_eV": -11.7, "upper_mark_eV": -4.0}, "Sb 5p": {"electrons_per_atom": 3.3, "centre_eV": -3.25, "lower_mark_eV": -7.2, "upper_mark_eV": -0.8}}, "states_at_the_fermi_level_per_eV_per_atom": 0.47, "mean_states_per_eV_per_atom_in_ranges_from_the_fermi_level": {"−1.5 to 0 eV": 0.51, "−0.3 to 0 eV": 0.37, "0 to 0.3 eV": 0.48, "0 to 1.5 eV": 0.43}, "shares_at_the_fermi_level_percent": {"Sb 5p": 66, "Ni 3d": 14, "Sb 5s": 8, "Cu 3d": 5, "the rest": 7}, "states_at_the_fermi_level_per_eV_per_atom_of_its_element": {"Ni 3d": 0.4, "Cu 3d": 0.15, "Sb 5s": 0.06, "Sb 5p": 0.47}}, "structure": {"cell": {"a": 6.363, "b": 6.35, "c": 6.353, "beta": 90.42}, "sites": [["Ni", "2a", 0, 0, 0], ["Cu", "2d", 0.5, 0, 0.5], ["Sb", "4e", 0.1225, 0.134, 0.6362], ["Sb", "4e", 0.3619, 0.627, 0.6245]], "relaxed_in": "r²SCAN", "starting_structure": "a calculated one from the Alexandria database"}, "ground_state": {"method": "r²SCAN", "program": "our DFT code", "energy_above_hull_meV_per_atom": 70, "magnetic_order": "none"}, "notes_on_the_results": {"notes": ["Within 1.5 eV of the Fermi level the density of states, per eV and atom and averaged over about 0.1 eV, is highest (0.74) at −0.90 eV. Within 1.5 eV of the Fermi level it is lowest (0.26) at +1.20 eV."]}, "run_times": {"this_property": ["Our DFT code, r²SCAN single point with density of states (12 atoms, 6×6×6 k-mesh, 11×11×11 k-mesh for the density of states): 74 s on 16 vCPUs (Intel Xeon)."]}}